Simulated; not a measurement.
{"formula": "NaCl", "space_group": "Fm-3m", "property": "a structure, formation energy and energy above competing phases from up to four learned potentials", "method": {"name": "a look by learned potentials, starting from the crystal as relaxed in r²SCAN", "program": "UPET 0.3.1; MACE 0.3.16; ASE 3.30", "run_in": "the learned potential PET-MAD", "as_run": ["Learned potentials relaxed the crystal again, with its symmetry kept, so the structure and all values here come from their relaxations and not from DFT's. They give no moments and no gap. This is PET-MAD's structure."], "in_general": "Up to four learned potentials, and not DFT, relax the crystal, its elements and its likeliest competing phases: PET-MAD 1.6 and PET-OMATPES, which learned r²SCAN, and PET-OMat and MACE-MPA-0, which learned PBE. The first that suits it gives the values. None has dispersion or tells magnetic orders apart. For nine in ten dense, nonmagnetic crystals, volume was within 1% of r²SCAN's, and energy above competing phases within 25 meV per atom. ASE relaxes each structure, and our own scripts compare their energies. A gas is taken as a solid, with a fixed correction to r²SCAN's gas in the potentials that learned that functional."}, "notes": ["potential | learned from | space group | volume (Å³ per atom) | formation energy (eV per atom) | height above the lowest mixture (meV per atom)", "Fixed settings of the potentials' relaxations of a crystal and its competing phases, unless a run says otherwise: BFGS moves the atoms and the cell together, in steps of up to 0.15 Å, until the forces are under 0.003 eV/Å or ten energies in a row lie within 0.04 meV per atom. It stops after 300 steps, or fewer in a cell of over 20 atoms, and has then settled only if its energy moved by under 2 meV per atom in the last fifth of those steps."], "structure": {"cell": {"a": 5.606}, "sites": [["Na", "4a", 0, 0, 0], ["Cl", "4b", 0.5, 0.5, 0.5]], "relaxed_in": "r²SCAN", "starting_structure": "a measured one from the Crystallography Open Database"}, "values": {"volume_in_a_learned_potential_at_its_own_relaxed_structure_in_Å³_per_atom": 22.02, "formation_energy_in_a_learned_potential_at_its_own_relaxed_structures_in_eV_per_atom": -2.103, "energy_above_competing_phases_in_a_learned_potential_at_its_own_relaxed_structures_in_meV_per_atom": -503}, "notes_on_the_results": {"notes": ["Learned potentials relaxed the crystal again, with its symmetry kept, so the structure and all values here come from their relaxations and not from DFT's. They give no moments and no gap. This is PET-MAD's structure.", "Relaxed NaCl: space group Fm-3m, 2 atoms in the primitive cell, 22.02 Å³ per atom, 2.20 g/cm³", "{\"group\": \"Fm-3m\", \"cell\": {\"a\": 5.606}, \"sites\": [[\"Na\", \"4a\", 0, 0, 0], [\"Cl\", \"4b\", 0.5, 0.5, 0.5]]}", "Neighbours: Na has 6 Cl at 2.80 Å [NaCl₆ octahedron]. Cl has 6 Na at 2.80 Å. The shortest Na–Na distance is 3.96 Å.", "PET-MAD | r²SCAN | Fm-3m | 22.02 | −2.103 | −503", "PET-OMATPES | r²SCAN | Fm-3m | 21.78 | −2.095 | −505", "PET-OMat | PBE | Fm-3m | 23.11 | −1.811 | −444", "MACE-MPA-0 | PBE | Fm-3m | 23.31 | −1.810 | −444", "Each potential's energies are on its own scale. It relaxed the elements too, and the listed phases that were likeliest to compete: 3 compounds of other formulas. In PET-MAD the energy above these competing phases is −503 meV per atom, which is the height above the mixture.", "In PET-MAD, the lowest mixture is 78% Na₄Cl₃ (from Alexandria, space group R-3m) and 22% NaCl₃ (from the Materials Project, space group Pnma), by atoms. In PET-OMATPES, PET-OMat and MACE-MPA-0, it is 78% Na₄Cl₃ (from Alexandria, space group R-3m) and 22% NaCl₃ (from OQMD, space group R-3m), by atoms.", "Relaxing the crystal took 0 steps in PET-MAD, 2 steps in PET-OMATPES, 2 steps in PET-OMat and 3 steps in MACE-MPA-0."]}, "run_times": {"this_calculation": ["The learned potentials MACE-MPA-0, PET-MAD, PET-OMat and PET-OMATPES, relaxation in each, 7 runs: from 16 s (1 atom) to 42 s (16 atoms) on 4 vCPUs (AMD EPYC), summing to 2.9 min."]}}